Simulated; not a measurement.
{"formula": "MgIn2N2", "space_group": "R-3m", "property": "Raman spectrum", "method": {"name": "harmonic modes at Γ, from force constants, Born charges and Raman tensors by perturbation theory in r²SCAN, with Placzek's formula for a powder's areas at 532 nm and 300 K, off resonance", "program": "The DFT code, with our own scripts for the modes, their symmetries and their areas", "known_error": "In our tests on 40 insulators, half of 110 measured Raman lines were met within 1.4%, and nine in ten within 7%."}, "notes": ["Strongest means of largest area. Widths aren't calculated, and a narrow line may stand taller.", "Only a few kinds of bond are examined in naming a mode's motion, so it may also stretch others."], "caution": "Some of these results are doubtful; see the notes after them.", "structure": {"cell": {"a": 3.305, "c": 23.084}, "sites": [["Mg", "3a", 0, 0, 0], ["In", "6c", 0, 0, 0.4391], ["N", "6c", 0, 0, 0.2769]], "relaxed_in": "r²SCAN", "starting_structure": "a calculated one from the Alexandria database"}, "values": {"lines_allowed_by_symmetry": 4, "strongest_line_cm-1": null, "strongest_line_percent_of_area": null, "strongest_line_efficiency_1e-9_per_cm_per_sr": null, "total_efficiency_1e-9_per_cm_per_sr": null, "lines": [{"frequency_cm-1": 78, "symmetry": "Eg", "area_percent_of_strongest": null, "kinetic_energy_and_motion": "In 94%"}, {"frequency_cm-1": 191, "symmetry": "A1g", "area_percent_of_strongest": null, "kinetic_energy_and_motion": "In 93%"}, {"frequency_cm-1": 390, "symmetry": "Eg", "area_percent_of_strongest": null, "kinetic_energy_and_motion": "N 94%; stretches In–N"}, {"frequency_cm-1": 539, "symmetry": "A1g", "area_percent_of_strongest": null, "kinetic_energy_and_motion": "N 93%; stretches In–N and Mg–N"}], "optical_modes_by_where_symmetry_allows_them": {"Raman": "2A1g + 2Eg", "infrared": "2A2u + 2Eu"}, "mean_electronic_permittivity": 9.01}, "ground_state": {"method": "r²SCAN", "program": "dft", "energy_above_hull_meV_per_atom": 12, "magnetic_order": "none"}, "notes_on_the_results": {"notes": ["In r²SCAN the least direct gap is only 0.64 eV, under our limit of 0.7 eV, below which a response of third order depends strongly on the gap, and may not be converged. So the lines' areas are unsettled, and nothing that rests on them counts as a value.", "By the unsettled areas, the line of largest area, at 191 cm⁻¹ and of symmetry A1g, has an efficiency of 6281 × 10⁻⁹ per cm and steradian, and 53% of the area of all the lines. Together, they have 11825 × 10⁻⁹ per cm and steradian.", "The line at 539 cm⁻¹ is 77% as strong as the strongest, so the calculation's error could make them change places.", "In the vibration at 191 cm⁻¹, with the largest move of an atom taken as 0.1 Å, the first-order changes of length include +0.04 Å for Mg–N (2.31 Å long) and −0.20 to 0.00 Å for In–In (2.81 to 3.31 Å long, and changing most at 2.81).", "With a least direct gap of only 0.64 eV in r²SCAN, the Raman strengths are rough, and in our test a gap of 1.2 eV gave ZnO the wrong strongest line. They grow fast as a gap narrows, so any error in the gap shows in them, and a laser of 2.33 eV that is near the real gap, or above it, gives other strengths, by resonance.", "A separate calculation of its harmonic spectrum, by frozen waves, found no imaginary mode at its own wavevectors.", "The remaining notes are on the crystal's structure and ground state.", "At its size, the gap in r²SCAN is typically 20 to 40% too narrow, by our tests, and can be under half the real one."]}, "run_times": {"this_property": ["r²SCAN DFPT Γ-point phonons, permittivity and Born charges with their ground state (5 atoms, 675 k-points, further k-points of its own for the field's response): 28 s on 16 vCPUs (AMD EPYC).", "r²SCAN DFPT Raman tensors and χ⁽²⁾ with their ground state (5 atoms, 121 k-points, 1,728-point k-mesh for the density and further k-points of its own for the field's response): 3.4 min on 16 vCPUs (Intel Xeon).", "Together these used 61 vCPU-minutes."]}}